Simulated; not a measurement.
{"formula": "RbVOCl4", "space_group": "C2", "property": "relaxed structure and formation energy", "method": {"name": "r²SCAN+rVV10", "program": "dft"}, "notes": ["A learned potential took the relaxation's first steps, and DFT finished it. No distortion of lower symmetry was looked for, except any that an order of spins or orbitals brings, so the crystal may be unstable against one.", "The hull is built from a list of measured and predicted phases of these elements, in the same method. Most of those were relaxed by a learned potential and then loosely by DFT, which in a few left the potential's cell as it was.", "In our tests the cohesive energies of 22 transition metals missed by 0.4 eV per atom on average, and a compound carries its elements' errors in proportion.", "A label such as Cl1 counts that element's sites, in the structure's order.", "The formation energy is relative to bcc Rb, bcc V, O₂ molecules and Cl₂ molecules.", "Our list of phases has no other structure of this formula, so none was compared.", "The gap of a halide in r²SCAN+rVV10 is typically 25 to 35% too narrow, by our tests."], "structure": {"cell": {"a": 11.141, "b": 4.623, "c": 6.92, "beta": 109.67}, "sites": [["Rb", "2a", 0, 0, 0], ["V", "2b", 0, 0.4011, 0.5], ["O", "2b", 0, 0.0619, 0.5], ["Cl", "4c", 0.1435, 0.5092, 0.3471], ["Cl", "4c", 0.1544, 0.5058, 0.8063]], "relaxed_in": "r²SCAN+rVV10", "before_relaxation": {"source": "a calculated one from the Alexandria database", "space_group": "C2", "cell": {"a": 11.983, "b": 5.1, "c": 7.023, "beta": 111.33}, "sites": [["Rb", "2a", 0, 0, 0], ["V", "2b", 0, 0.4098, 0.5], ["O", "2b", 0, 0.0943, 0.5], ["Cl", "4c", 0.1331, 0.5109, 0.3473], ["Cl", "4c", 0.1484, 0.5114, 0.8063]]}}, "values": {"formation_energy_eV_per_atom": -1.902, "energy_above_hull_meV_per_atom": 0, "cohesive_energy_eV_per_atom": 3.88, "band_gap_eV": 1.47, "gap_is_direct": true, "least_direct_gap_eV": 1.47, "density_g_per_cm3": 2.91, "volume_Å3_per_atom": 23.97, "magnetic_order": "none", "dimensions_of_bonding": 3, "is_polar": true, "nearest_neighbours_Å": {"V–O": 1.57, "V–Cl": 2.25, "Rb–Cl": 3.3}, "neighbours": {"Rb": "10 Cl at 3.30 to 3.63 Å and 2 O at 3.47 Å [RbCl₁₀O₂ cuboctahedron]", "V": "1 O at 1.57 Å and 4 Cl (2 at 2.25 and 2 at 2.29 Å) [VOCl₄ square pyramid]", "O": "1 V at 1.57 Å and 2 Rb at 3.47 Å", "Cl1": "1 V at 2.25 Å and 2 Rb at 3.30 and 3.36 Å", "Cl2": "1 V at 2.29 Å and 3 Rb (1 at 3.40, 1 at 3.43 and 1 at 3.63 Å)"}, "shortest_distances_of_other_pairs_Å": {"Rb–V": 3.93}, "lowest_mixture_of_other_formulas": [{"formula": "Rb2VCl6", "space_group": "Fm-3m", "share_of_atoms": 0.514, "formation_energy_eV_per_atom": -1.942, "structure_is_from": "the Materials Project"}, {"formula": "VOCl3", "space_group": "P-42_1m", "share_of_atoms": 0.238, "formation_energy_eV_per_atom": -1.694, "structure_is_by_analogy": true}, {"formula": "V2O5", "space_group": "P4/n", "share_of_atoms": 0.133, "formation_energy_eV_per_atom": -2.507, "structure_is_from": "our own calculations"}, {"formula": "RbCl3", "space_group": "Pnma", "share_of_atoms": 0.114, "formation_energy_eV_per_atom": -1.3, "structure_is_by_analogy": true}], "energy_above_that_mixture_meV_per_atom": -17}, "notes_on_the_results": {"notes": ["The V₂O₅ in the mixture lies 13 meV per atom below a measured form, which is in space group Pmmn (COD 2020756).", "No moments survive from a start with parallel spins.", "The band gap is direct, at the zone-boundary point k = (1, 0, 0). Here k is in the reciprocal axes of the conventional cell."], "on_the_method": {"known_error": "On compounds with a large volume per atom in our tests, it missed measured formation enthalpies by 0.06 eV per atom and volumes by 1.7% on average. Its competing phases and elements may have used any of our builds. Put on one zero, their energies agreed within 0.13 meV per atom in nine of ten, but about one magnetic run in fifty ended in another state."}}, "run_times": {"relaxation_and_ground_state": ["The learned potential PET-OMat, first guess at the structure, which DFT may not use (7 atoms): 14 s on 4 vCPUs (Intel Xeon).", "r²SCAN+rVV10 single point, 2 runs (7 atoms): 15 s (50 k-points, spin-polarised) and 23 s (240 k-points) on 4 vCPUs (Intel Xeon).", "r²SCAN+rVV10 relaxation, 2 runs (7 atoms): 12 s (60 k-points, 2 steps) and 29 s (50 k-points, 10 steps) on 4 vCPUs (Intel Xeon).", "r²SCAN+rVV10 single point with band energies, 2 runs (7 atoms, 60 k-points): 8 s (bands at 6 k-points) and 17 s (bands at 86 k-points) on 4 vCPUs (Intel Xeon).", "Together these used 7.9 vCPU-minutes."]}}